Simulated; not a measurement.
{"formula": "VRuRh2", "space_group": "P4/mmm", "property": "electric field gradients and quadrupole couplings", "method": {"name": "r²SCAN", "program": "dft", "known_error": "In our tests on 74 crystals, 83 quadrupole couplings of various elements lay typically 10% from the measured ones, and within 25% four times in five, though small ones can be far off."}, "notes": ["The gradients are for atoms at rest. Vzz is the tensor's principal value of largest size. A coupling is the size of eQVzz/h, for the isotope's tabulated quadrupole moment Q (Stone, IAEA, INDC(NDS)-0833, 2021)."], "caution": "Some of these results are doubtful; see the notes after them.", "structure": {"cell": {"a": 3.756, "c": 3.805}, "sites": [["V", "1a", 0, 0, 0], ["Ru", "1c", 0.5, 0.5, 0], ["Rh", "2e", 0, 0.5, 0.5]], "relaxed_in": "r²SCAN", "starting_structure": "a calculated one from the Alexandria database"}, "values": {"sites": {"V": {"Vzz_1e21_V_per_m2": 0.55, "asymmetry": 0.0, "Vzz_axis": "along c", "isotope": "51V", "quadrupole_coupling_size_MHz": 0.687, "highest_NQR_line_MHz": 0.147}, "Ru": {"Vzz_1e21_V_per_m2": -1.85, "asymmetry": 0.0, "isotope": "101Ru", "quadrupole_coupling_size_MHz": 20.5, "highest_NQR_line_MHz": 6.16}, "Rh": {"Vzz_1e21_V_per_m2": -1.68, "asymmetry": 0.42}}}, "ground_state": {"method": "r²SCAN", "program": "dft", "energy_above_hull_meV_per_atom": 33, "magnetic_order": "none"}, "notes_on_the_results": {"notes": ["By Löwdin's projections, V's d orbitals hold 3.80 electrons, and dxy + dx²−y² − (dxz + dyz)/2 − dz² is +0.04, with z along the axis of Vzz. These counts move charge from anions to cations, so they compare only between sites with like neighbours, and to about 0.03 electron. A positive imbalance makes Vzz more positive, but uneven p orbitals, which aren't counted, often outweigh it.", "At Ru and Rh, a coarser mesh of k-points may change the gradient by up to a quarter, or by 0.04 × 10²¹ V/m² where it is small."]}, "run_times": {"this_property": ["r²SCAN single point with electric field gradients (4 atoms, 18,000 k-points): 17 s on 16 vCPUs (AMD EPYC).", "r²SCAN single point with electric field gradients (4 atoms, 7,168 k-points): 28 s on 4 vCPUs (AMD EPYC).", "r²SCAN single point (4 atoms, 3,920 k-points): 26 s on 4 vCPUs (AMD EPYC).", "Together these used 8.1 vCPU-minutes."]}}